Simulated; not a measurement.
{"material": "amorphous As₁₁Sb₁₀Se₇₉", "family": "selector and phase-change alloys", "design": {"base": "Se", "second": "Sb", "second_percent": 10, "third": "As", "third_percent": 11, "fourth": null, "fourth_percent": 0}, "nominal_atomic_percent": {"As": 11.0, "Sb": 10.0, "Se": 79.0}, "method": "One cell of this glass. A learned potential (a NEP) made a melt of about 100 atoms at 1400 K. The DFT code then cooled it on r²SCAN+rVV10's own forces, from 1200 to 300 K at 14 K/ps under 0.3 GPa, at Γ, with large-core PAW datasets, a cutoff of 300 eV, a smearing of 0.15 eV, steps of 10 fs and a loose convergence of the electrons. It then relaxed the atoms and the volume at 0 K, with its usual datasets. One cell's values scatter about the glass's. The load was chosen to bring six trial glasses near their measured densities when a learned potential cooled them. So fast a quench leaves more disorder than a real glass has, and the composition may really crystallise or unmix. The DFT code calculated the cells in r²SCAN+rVV10 at Γ, without spin. A cell counts as relaxed if no force is over 0.15 eV/Å. A learned potential proposes how the ions follow a strain or a field, and directions in which it slides are pinned. That can leave one cell's modulus a fifth too high. The moduli are Voigt's averages, an upper bound. Neighbours are counted within 0.4 Å of the sum of their covalent radii but not across four-membered rings, and their means are over the atoms. The mean bond length averages each kind of bond's median. The formation energy is from the elements' crystals, in the same build and at the same cutoff but on their own k-meshes, with no correction. The electrons' responses are plain r²SCAN's. ε∞ and the Born charges are by perturbation theory, on a shifted 2×2×2 mesh. The spectrum is the DFT code's, of independent electrons on a 2×2×2 mesh, with the empty bands raised by HSE06's shift. Tauc's line is fitted where α is 100,000 to 400,000 per cm. The index is at 1550 nm, from that spectrum alone. The index leaves out the defects' absorption, below the Tauc gap or under 0.25 eV in r²SCAN. From that cut up to the foot of the range of Tauc's fit, or to 0.2 eV above the cut if that is higher, ε₂ is capped by a curve of Tauc's form, (1 − cut/E)², which is scaled to meet the spectrum there, so that ε₂ falls to zero with no step. That shape is a choice. The cut, and the share of ε₂ that the cap keeps, are the whole glass's. A nearly gapless cell's index can be a fifth from the others'. In plain r²SCAN this cell's gap is 1.28 eV at Γ, but 1.11 eV on the spectrum's mesh, so a gap at Γ overstates its band gap.", "check_against_measurements": "None of these values has been checked against measurements.", "atoms_in_the_cell": {"As": 10, "Sb": 10, "Se": 77}, "density_g_per_cm3": 4.45, "youngs_modulus_gpa": null, "mean_coordination": 2.206, "mean_bond_length_angstrom": 2.444, "formation_energy_ev_per_atom": -0.009, "static_dielectric_constant": 10.313, "refractive_index": 2.753, "tauc_gap_ev": null, "bulk_modulus_gpa": null, "shear_modulus_gpa": null, "electronic_dielectric_constant": 7.76, "hse06_gap_between_levels_at_gamma_ev": 1.808, "failures": [], "structure_relaxed_by_dft": {"cubic_cell_side_angstrom": 14.427, "positions_angstrom": {"As": [[1.804, 3.351, 0.183], [13.48, 0.35, 10.377], [6.903, 2.855, 9.617], [12.944, 10.786, 6.907], [12.432, 5.357, 7.959], [1.996, 11.345, 13.283], [12.114, 14.267, 6.898], [8.18, 13.31, 2.561], [4.613, 6.999, 6.785], [4.659, 6.729, 4.353]], "Sb": [[10.566, 2.536, 9.336], [7.82, 12.836, 10.448], [3.504, 3.174, 9.537], [1.525, 10.292, 9.914], [7.817, 8.907, 12.561], [10.934, 5.969, 13.833], [1.527, 11.703, 4.592], [5.539, 11.687, 5.172], [13.761, 8.279, 12.525], [6.523, 6.954, 0.906]], "Se": [[13.811, 3.285, 14.252], [11.017, 12.365, 1.175], [9.219, 6.263, 3.393], [0.642, 11.926, 7.03], [8.521, 4.9, 6.801], [13.792, 8.542, 6.874], [10.828, 10.79, 13.905], [12.032, 12.833, 9.917], [6.694, 4.835, 13.772], [11.782, 7.658, 7.818], [5.96, 1.46, 1.208], [6.897, 13.847, 0.531], [1.545, 3.443, 6.356], [12.421, 2.633, 4.717], [7.94, 10.285, 7.459], [0.414, 0.498, 1.037], [2.864, 9.444, 4.658], [12.434, 11.05, 4.525], [6.933, 13.807, 4.552], [6.857, 5.336, 9.969], [0.156, 5.408, 9.184], [5.674, 11.543, 11.317], [2.547, 0.711, 1.972], [13.323, 5.133, 12.874], [10.894, 5.149, 9.754], [6.364, 7.964, 5.501], [11.211, 7.933, 12.133], [1.919, 12.532, 11.192], [1.413, 5.704, 7.243], [7.74, 2.44, 2.361], [5.206, 2.263, 11.21], [2.574, 5.287, 13.442], [8.862, 7.985, 0.378], [3.465, 13.301, 5.121], [2.175, 3.976, 4.181], [5.008, 10.483, 9.313], [3.519, 7.262, 10.126], [3.397, 1.043, 7.964], [8.632, 2.207, 11.065], [6.62, 13.71, 8.234], [2.988, 8.841, 6.96], [7.855, 10.933, 2.41], [11.17, 1.614, 1.3], [6.389, 3.861, 6.348], [5.796, 4.572, 4.215], [11.407, 14.3, 14.199], [1.462, 2.827, 11.126], [12.421, 6.671, 1.439], [3.512, 12.964, 1.916], [9.681, 4.423, 4.845], [10.66, 1.285, 5.606], [14.361, 11.919, 14.377], [8.642, 11.38, 13.109], [13.701, 9.697, 0.4], [0.231, 4.895, 3.19], [0.858, 7.15, 3.606], [8.937, 10.614, 9.589], [10.417, 13.888, 8.568], [11.972, 1.86, 11.418], [14.138, 1.034, 4.623], [13.504, 1.403, 8.199], [9.63, 9.869, 5.95], [13.481, 10.117, 10.752], [10.334, 11.972, 4.973], [1.728, 7.797, 1.515], [8.012, 5.598, 11.973], [2.667, 8.751, 11.731], [9.327, 2.938, 0.697], [5.566, 10.635, 2.753], [11.104, 7.599, 3.201], [13.656, 13.97, 2.897], [4.413, 13.761, 9.185], [2.366, 1.639, 12.963], [3.826, 12.734, 14.034], [5.664, 8.261, 9.713], [5.505, 8.713, 13.771], [3.398, 6.148, 1.047]]}}, "notes_on_the_results": {"why_null": "Values of tauc_gap_ev that aren't known to be sound are left out. Values of youngs_modulus_gpa, bulk_modulus_gpa and shear_modulus_gpa that aren't known to be sound are left out."}, "run_times": ["melt and quench on a learned NEP in LAMMPS, and an anneal on PET-MAD-S 1.6, of which only 4 hot melts are used here, 6 runs (97 to 103 atoms): 738 to 818 s each on 4 vCPUs (Intel Xeon).", "r²SCAN+rVV10 dynamics in the DFT code, for one of a quench's four stages, 16 runs (97 to 103 atoms): 183 to 338 s each on one H100.", "r²SCAN+rVV10 relaxation, 4 runs (97 to 103 atoms): 164 to 441 s each on 8 vCPUs (AMD EPYC, Intel Xeon).", "r²SCAN optical spectrum and HSE06 levels in the DFT code, 4 runs (97 to 103 atoms): 192 to 258 s each on 16 vCPUs (AMD EPYC).", "r²SCAN+rVV10 elastic constants in the DFT code, with the ions' moves proposed by the learned potential PET-MAD-S 1.6, 4 runs (97 to 103 atoms): 162 to 627 s each on 16 vCPUs (AMD EPYC, Intel Xeon).", "r²SCAN response to a field in the DFT code, 4 runs (97 to 103 atoms): 21 to 25 s each on one H100.", "r²SCAN+rVV10 force constants in the DFT code, along moves proposed by the learned potential PET-MAD-S 1.6, 4 runs (97 to 103 atoms): 165 to 867 s each on 16 vCPUs (AMD EPYC, Intel Xeon)."]}